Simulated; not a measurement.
{"series": "Conductors on both sides of about 10 Å of melt-quenched W5Si3", "what_changes": "the conductor", "about": "These values are gathered from the members' own records, and the series may have further members that aren't given here. A pair of members is compared in the methods that have both. The methods disagree on it if two put it in opposite orders, each by more than any stated margin, and it's otherwise too close to tell if one is within that margin. Signs are counted likewise. A percentage is null where the mean size is within the margin. Agreement between methods doesn't show that they're right.", "quantities": [{"quantity": "the specific resistance at 300 K, in fΩ m²", "methods_and_checks": ["Landauer transmission at zero bias between perfect leads, by plane-wave DFT, with every method on one structure. The value is 1/G − (1/G₁ + 1/G₂)/2, where G₁ and G₂ are the ballistic conductances of the two leads alone. Each quenched film is another random sample. In our first ten, a film's three samples spanned a median 19% in resistance, and 5% (but up to 42%) in rigid work. So a difference of that size between members may be chance, however well the methods agree on it. This method missed its lab check. On sharp joins of 27 pairs of elemental metals, the main method differed from the resistances measured in cold, mostly sputtered multilayers by a factor of 1.8 on average, with 16 too high, and several off by over threefold. A magnet counted by a quarter of the sum of its two spins' resistances. Without the 4 pairs that mix most in those samples the mean factor was 1.6. Where two pairs' measurements differ by over 75%, it ordered them rightly 83% of the time. Through a layer of h-BN it was many orders of magnitude under the one measurement, whose transferred sheet may not have been in clean contact. We found no usable measurement for a conducting liner, a residue or a compound's join."], "members": [{"member": "Cu(111)", "note": "The film is disordered, apart from any layering: in its most ordered slice of 16 heavy atoms, the strongest Bragg peak off the normal has 0.79 of a lattice's amplitude, against 0.71 for random places. Other samples, in r²SCAN: 2.42 (0.23 J/m² higher) and 2.75 (0.29 J/m² higher).", "r²SCAN": 2.49, "PBEsol": 2.44, "LAK": 2.54}, {"member": "Mo(110)", "note": "The film is partly ordered: in its most ordered slice of 16 heavy atoms, the strongest Bragg peak off the normal has 0.88 of a lattice's amplitude, against 0.72 for random places. Other samples, in r²SCAN: 2.91 (0.19 J/m² higher) and 2.88 (0.50 J/m² higher).", "r²SCAN": 2.81, "PBEsol": 2.64, "LAK": 3.0}, {"member": "Ru(0001)", "note": "The film is disordered, apart from any layering: in its most ordered slice of 16 heavy atoms, the strongest Bragg peak off the normal has 0.83 of a lattice's amplitude, against 0.70 for random places. Other samples, in r²SCAN: 2.94 (0.08 J/m² higher) and 2.41 (0.13 J/m² higher).", "r²SCAN": 2.54, "PBEsol": 2.42, "LAK": 2.65}, {"member": "W(110)", "note": "At least part of the film has crystallised: in its most ordered slice of 16 heavy atoms, the strongest Bragg peak off the normal has 0.96 of a lattice's amplitude, against 0.70 for random places. Other samples, in r²SCAN: 3.63 (0.59 J/m² higher) and 3.7 (0.60 J/m² higher).", "r²SCAN": 3.34, "PBEsol": 3.13, "LAK": 3.53, "PBEsol+SOC": 3.45}], "agreement": {"margin": 0.02, "all methods": {"on_each_member's_sign": {"agree": 4, "disagree": 0}, "on_each_pair's_order": {"agree": 5, "disagree": 0, "too_close_to_tell": 1}}, "PBEsol against r²SCAN": {"on_each_member's_sign": {"agree": 4, "disagree": 0}, "on_each_pair's_order": {"agree": 5, "disagree": 0, "too_close_to_tell": 1}, "mean_difference": -0.138, "mean_absolute_difference_as_percent_of_the_mean_size": 4.9, "mean_absolute_difference_in_changes_between_members_as_percent_of_their_mean_size": 18.8}, "LAK against r²SCAN": {"on_each_member's_sign": {"agree": 4, "disagree": 0}, "on_each_pair's_order": {"agree": 6, "disagree": 0}, "mean_difference": 0.135, "mean_absolute_difference_as_percent_of_the_mean_size": 4.8, "mean_absolute_difference_in_changes_between_members_as_percent_of_their_mean_size": 17.7}}}, {"quantity": "the least rigid work of separation that was found, in J/m²", "methods_and_checks": ["Plane-wave DFT, at 0 K, with the other methods as single points. Each quenched film is another random sample. In our first ten, a film's three samples spanned a median 19% in resistance, and 5% (but up to 42%) in rigid work. So a difference of that size between members may be chance, however well the methods agree on it. The stack is parted at the weakest rigid cut that was found, which may run through the film, along one of its faces or just inside a lead. The rigid work of separation leaves each half's atoms as they were. Works of adhesion missed our lab check, on 12 similar pairs, nearly all with Cu. Clean cells at 0 K differed from the measurements, most of which were made hot, by 99% of their size on average (10 too high)."], "members": [{"member": "Cu(111)", "note": "The film is disordered, apart from any layering: in its most ordered slice of 16 heavy atoms, the strongest Bragg peak off the normal has 0.79 of a lattice's amplitude, against 0.71 for random places. The cut parts the whole film cleanly from the lower lead. Other samples, in r²SCAN: 3.12 and 3.07.", "r²SCAN": 2.95, "PBEsol": 3.19, "RPBE": 2.32}, {"member": "Mo(110)", "note": "The film is partly ordered: in its most ordered slice of 16 heavy atoms, the strongest Bragg peak off the normal has 0.88 of a lattice's amplitude, against 0.72 for random places. The cut leaves 7 W + 5 Si of the film below it and 28 W + 16 Si above. Other samples, in r²SCAN: 5.09 and 5.08.", "r²SCAN": 4.86, "PBEsol": 5.06, "RPBE": 4.22}, {"member": "Ru(0001)", "note": "The film is disordered, apart from any layering: in its most ordered slice of 16 heavy atoms, the strongest Bragg peak off the normal has 0.83 of a lattice's amplitude, against 0.70 for random places. The cut leaves 7 W + 5 Si of the film below it and 23 W + 13 Si above. Other samples, in r²SCAN: 5.04 and 4.60.", "r²SCAN": 4.91, "PBEsol": 5.13, "RPBE": 4.3}, {"member": "W(110)", "note": "At least part of the film has crystallised: in its most ordered slice of 16 heavy atoms, the strongest Bragg peak off the normal has 0.96 of a lattice's amplitude, against 0.70 for random places. The cut leaves 9 W + 3 Si of the film below it and 26 W + 18 Si above. Other samples, in r²SCAN: 5.14 and 4.86.", "r²SCAN": 5.0, "PBEsol": 5.22, "RPBE": 4.35}], "agreement": {"margin": 0.05, "all methods": {"on_each_member's_sign": {"agree": 4, "disagree": 0}, "on_each_pair's_order": {"agree": 4, "disagree": 0, "too_close_to_tell": 2}}, "PBEsol against r²SCAN": {"on_each_member's_sign": {"agree": 4, "disagree": 0}, "on_each_pair's_order": {"agree": 5, "disagree": 0, "too_close_to_tell": 1}, "mean_difference": 0.22, "mean_absolute_difference_as_percent_of_the_mean_size": 5.0, "mean_absolute_difference_in_changes_between_members_as_percent_of_their_mean_size": 1.9}, "RPBE against r²SCAN": {"on_each_member's_sign": {"agree": 4, "disagree": 0}, "on_each_pair's_order": {"agree": 4, "disagree": 0, "too_close_to_tell": 2}, "mean_difference": -0.633, "mean_absolute_difference_as_percent_of_the_mean_size": 14.3, "mean_absolute_difference_in_changes_between_members_as_percent_of_their_mean_size": 2.1}}}]}